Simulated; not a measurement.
{"material": "amorphous C₅₉Si₃₅H₆ at 2.632 g/cm³", "family": "covalent amorphous films", "design": {"base": "C", "second": "H", "second_percent": 6, "third": "Si", "third_percent": 35, "fourth": null, "fourth_percent": 0, "packing": 99}, "nominal_atomic_percent": {"C": 59.0, "H": 6.0, "Si": 35.0}, "method": "One cell of this glass, which learned potentials quenched from the melt and DFT then relaxed. One cell's values scatter about the glass's. Springs hindered gas molecules from forming while it was hot, and where there is Si they also hinder any O from bonding to C or H. The density is an input. So fast a quench leaves far more dangling bonds than a real film has, and the composition may really crystallise or unmix. VASP then calculated the cells in r²SCAN+rVV10 at one k-point, without spin. A cell counts as relaxed if no force is over 0.15 eV/Å. A learned potential proposes how the ions follow a strain or a field, and directions in which it slides are pinned. That can leave one cell's modulus a fifth too high. The moduli are Voigt's averages, an upper bound. Neighbours are counted within 0.4 Å of the sum of their covalent radii but not across four-membered rings, and their means are over the atoms other than hydrogen. The mean bond length averages each kind of bond's median, and leaves out bonds to hydrogen. The formation energy is from the elements' crystals and molecules, whose runs had their own cutoff and k-meshes, with no correction. The electrons' responses are plain r²SCAN's. The spectrum is of independent electrons on a finer mesh, with the empty bands raised by HSE06's shift. The index is at 633 nm, from ε∞ in a finite field, with that spectrum's dispersion. A defect's absorption can pull a cell's index below √ε∞.", "check_against_measurements": {"summary": "Against measurements on deposited films, at their measured densities, this method's mean error, and its root-mean-square error in a change, were: Young's modulus 15% high and 31% (9 cases, and 4 with no value); index 31% high and 76% (10 cases, and 7 with no value); dielectric constant κ 4% low and 23% (13 cases, and 1 with no value). Over amorphous materials of all sorts, they were 1% high and 2% for 50 bond lengths, and 1% high and 13% for 53 coordination numbers. The index did no better than predicting no change. No formation energy or thermal conductivity was compared.", "properties": {"Young's modulus": {"bar": "missed, with an error in a change of 31%, against a bar of 22% and 143% for predicting no change", "least_change_taken_as_resolved": "37%"}, "dielectric constant κ": {"bar": "missed, with an error in a change of 23%, against a bar of 15% and 40% for predicting no change", "least_change_taken_as_resolved": "27%"}, "mean bond length": {"bar": "missed, with an error in a change of 2.7% among films, against a bar of 2% and 22% for predicting no change", "least_change_taken_as_resolved": "4%"}, "mean coordination number": {"bar": "missed, with an error in a change of 13% (15% among films), against a bar of 10% and 69% for predicting no change", "least_change_taken_as_resolved": "17%"}}, "failed": {"refractive index": "an error in a change of 76%, against a bar of 3.5% and 18% for predicting no change"}}, "atoms_in_the_cell": {"C": 61, "H": 6, "Si": 36}, "density_g_per_cm3": 2.632, "youngs_modulus_gpa": 234.024, "mean_coordination": 3.649, "mean_bond_length_angstrom": 1.817, "formation_energy_ev_per_atom": 0.391, "pressure_gpa": -0.446, "bulk_modulus_gpa": 144.982, "shear_modulus_gpa": 95.057, "failures": [], "structure_from_the_learned_potential": {"cubic_cell_side_angstrom": 10.335, "positions_angstrom": {"C": [[5.121, 4.539, 8.485], [3.505, 3.272, 3.154], [3.632, 8.08, 0.465], [0.73, 2.728, 4.586], [4.598, 7.834, 9.7], [9.49, 6.542, 9.625], [5.925, 2.87, 0.617], [4.045, 8.054, 8.314], [7.8, 1.184, 1.042], [10.079, 2.485, 7.88], [4.008, 0.93, 1.074], [8.02, 7.238, 7.388], [10.308, 2.427, 1.499], [6.146, 0.2, 7.996], [8.244, 7.734, 2.873], [0.628, 3.245, 8.734], [2.368, 0.509, 8.995], [8.325, 9.605, 9.016], [8.54, 4.238, 6.127], [7.027, 9.874, 8.533], [9.617, 5.408, 8.779], [4.571, 3.053, 0.027], [5.041, 7.373, 7.231], [7.016, 5.506, 1.287], [4.297, 4.328, 2.803], [2.343, 7.709, 0.136], [0.168, 4.435, 9.298], [9.707, 0.115, 3.362], [3.985, 5.763, 2.974], [9.793, 6.668, 0.632], [2.468, 5.402, 8.043], [0.11, 9.718, 0.569], [2.634, 1.822, 9.514], [3.703, 1.989, 0.117], [5.388, 0.496, 1.218], [5.474, 9.495, 1.891], [3.37, 8.302, 4.558], [10.242, 6.614, 5.693], [4.213, 4.066, 9.4], [0.716, 8.435, 8.087], [6.372, 1.436, 0.904], [6.281, 6.835, 0.954], [2.009, 0.429, 2.939], [5.785, 7.182, 9.924], [8.955, 10.199, 6.378], [1.562, 10.321, 5.722], [2.03, 3.058, 9.042], [4.993, 0.939, 7.671], [7.24, 3.603, 3.459], [2.124, 5.382, 4.85], [4.124, 8.558, 1.812], [9.607, 5.111, 3.289], [2.809, 4.213, 8.961], [3.649, 3.286, 6.064], [6.577, 4.682, 8.556], [9.837, 7.99, 5.389], [0.99, 7.791, 2.912], [8.17, 2.648, 3.481], [8.678, 2.392, 8.495], [4.525, 0.716, 4.532], [4.633, 6.334, 6.218]], "H": [[5.509, 8.205, 6.693], [0.706, 4.769, 10.18], [3.349, 0.094, 0.892], [6.442, 2.667, 6.662], [4.851, 1.718, 8.426], [3.011, 5.969, 2.507]], "Si": [[8.068, 0.878, 3.011], [10.252, 3.367, 6.187], [4.076, 4.829, 6.988], [9.097, 5.784, 6.974], [2.582, 8.892, 3.061], [8.711, 6.104, 1.994], [9.758, 8.607, 3.6], [5.936, 10.071, 3.738], [4.639, 1.844, 6.02], [6.486, 6.638, 8.249], [3.252, 9.743, 5.574], [8.889, 2.566, 0.261], [3.61, 9.95, 7.898], [8.143, 8.551, 6.04], [9.111, 0.693, 7.938], [9.234, 8.023, 8.545], [0.826, 0.859, 4.375], [0.821, 9.983, 9.161], [7.242, 4.187, 10.286], [9.991, 3.289, 3.1], [8.546, 9.876, 0.454], [3.609, 6.554, 4.766], [8.058, 4.992, 4.478], [0.487, 0.683, 1.856], [6.022, 4.042, 2.172], [7.506, 3.448, 7.431], [2.466, 3.595, 4.663], [0.676, 6.173, 3.997], [3.54, 1.433, 2.922], [0.737, 7.917, 1.085], [7.162, 8.435, 1.541], [2.292, 7.279, 8.636], [1.277, 5.352, 6.518], [6.943, 7.308, 4.177], [0.284, 9.334, 6.434], [5.122, 7.087, 2.467]]}}, "structure_relaxed_by_dft": {"cubic_cell_side_angstrom": 10.335, "positions_angstrom": {"C": [[5.077, 4.571, 8.539], [3.447, 3.27, 3.143], [3.628, 8.115, 0.454], [0.722, 2.718, 4.618], [4.587, 7.855, 9.707], [9.534, 6.537, 9.608], [5.905, 2.863, 0.632], [4.059, 8.08, 8.293], [7.808, 1.164, 1.046], [10.063, 2.438, 7.888], [3.997, 0.913, 1.1], [8.04, 7.261, 7.42], [10.28, 2.424, 1.506], [6.212, 0.239, 8.002], [8.254, 7.73, 2.848], [0.612, 3.194, 8.759], [2.367, 0.513, 8.926], [8.432, 9.66, 8.97], [8.51, 4.246, 6.141], [7.1, 9.891, 8.507], [9.581, 5.362, 8.814], [4.551, 3.053, 0.049], [5.061, 7.397, 7.219], [7.01, 5.493, 1.3], [4.274, 4.307, 2.803], [2.276, 7.888, 0.054], [0.119, 4.385, 9.356], [9.7, 0.109, 3.332], [3.982, 5.764, 2.979], [9.782, 6.668, 0.622], [2.462, 5.399, 8.056], [0.1, 9.707, 0.584], [2.65, 1.81, 9.504], [3.693, 1.967, 0.123], [5.387, 0.467, 1.22], [5.475, 9.44, 1.884], [3.294, 8.323, 4.59], [10.223, 6.595, 5.692], [4.161, 4.106, 9.474], [0.754, 8.447, 8.046], [6.354, 1.408, 0.918], [6.274, 6.825, 0.952], [1.991, 0.414, 2.929], [5.776, 7.183, 9.938], [8.985, 10.233, 6.293], [1.612, 10.253, 5.638], [2.017, 3.042, 9.061], [5.051, 0.972, 7.673], [7.201, 3.596, 3.519], [2.118, 5.387, 4.86], [4.105, 8.532, 1.814], [9.604, 5.1, 3.299], [2.763, 4.225, 9.023], [3.647, 3.297, 6.08], [6.529, 4.674, 8.59], [9.851, 7.991, 5.394], [0.988, 7.758, 2.915], [8.167, 2.642, 3.504], [8.618, 2.412, 8.523], [4.554, 0.748, 4.523], [4.67, 6.329, 6.194]], "H": [[5.548, 8.23, 6.685], [0.671, 4.706, 10.236], [3.346, 0.07, 0.892], [6.411, 2.679, 6.61], [4.906, 1.759, 8.426], [3.017, 5.987, 2.492]], "Si": [[8.073, 0.909, 2.963], [10.235, 3.372, 6.205], [4.05, 4.858, 7.001], [9.078, 5.784, 6.981], [2.541, 8.887, 3.052], [8.719, 6.068, 1.989], [9.753, 8.595, 3.587], [5.946, 10.219, 3.601], [4.726, 1.911, 6.015], [6.481, 6.675, 8.261], [3.375, 9.818, 5.554], [8.867, 2.558, 0.268], [3.671, 9.986, 7.856], [8.165, 8.562, 6.025], [8.958, 0.757, 7.832], [9.311, 8.04, 8.538], [0.787, 0.858, 4.351], [1.193, 9.64, 9.416], [7.216, 4.165, 10.312], [9.961, 3.271, 3.134], [8.548, 9.887, 0.412], [3.588, 6.537, 4.775], [8.048, 4.983, 4.474], [0.484, 0.677, 1.849], [6.006, 4.023, 2.201], [7.461, 3.471, 7.433], [2.457, 3.599, 4.672], [0.658, 6.146, 4.013], [3.51, 1.437, 2.9], [0.689, 7.931, 1.111], [7.171, 8.421, 1.508], [2.309, 7.283, 8.573], [1.254, 5.362, 6.526], [6.976, 7.244, 4.176], [0.301, 9.34, 6.426], [5.15, 7.052, 2.464]]}}, "run_times": ["melt and quenches on learned NEPs in LAMMPS, and an anneal on PET-MAD-S 1.6, 6 runs (102 to 103 atoms): 5,402 to 7,605 s each on 4 vCPUs (AMD EPYC).", "r²SCAN+rVV10 relaxation in VASP, 5 runs (102 to 103 atoms): 582 to 1,237 s each on 16 vCPUs (AMD EPYC, Intel Xeon).", "a step, with no result, 3 runs: 39 to 80 s each on 16 vCPUs (AMD EPYC, Intel Xeon).", "r²SCAN+rVV10 elastic constants in VASP, 4 runs (102 to 103 atoms): 548 to 1,267 s each on 16 vCPUs (AMD EPYC).", "HSE06 levels in VASP, 3 runs (102 to 103 atoms): 206 to 922 s each on 16 vCPUs (AMD EPYC).", "r²SCAN optical spectrum in VASP, 3 runs (102 to 103 atoms): 417 to 525 s each on 16 vCPUs (AMD EPYC).", "r²SCAN+rVV10 elastic constants in VASP, with no result: 203 s on 16 vCPUs (Intel Xeon)."]}